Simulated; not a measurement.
{"material": "amorphous Hf₇₆Ti₂₄ oxide", "family": "amorphous high-κ oxides", "design": {"base": "Hf", "second": "Ti", "second_percent": 24, "third": null, "third_percent": 0, "fourth": null, "fourth_percent": 0, "nitrogen": 0}, "nominal_atomic_percent": {"Hf": 25.33, "O": 66.67, "Ti": 8.0}, "method": "One cell of this glass, which learned potentials quenched from the melt and DFT then relaxed. One cell's values scatter about the glass's. Springs kept the hot anions from pairing. So fast a quench leaves more disorder than a real glass has, and the composition may really crystallise or unmix. VASP then calculated the cells in r²SCAN+rVV10 at one k-point, without spin. A cell counts as relaxed if no force is over 0.15 eV/Å. A learned potential proposes how the ions follow a strain or a field, and directions in which it slides are pinned. That can leave one cell's modulus a fifth too high. The moduli are Voigt's averages, an upper bound. Neighbours are counted within 1.32 times the cation's usual distance to its three nearest anions, and their means are over the cations. The mean bond length averages each kind of bond's median. The formation energy is from the elements' crystals and molecules, whose runs had their own cutoff and k-meshes, with no correction. The electrons' responses are plain r²SCAN's. The spectrum is of independent electrons on a finer mesh, with the empty bands raised by HSE06's shift. Tauc's line is fitted where α is 30,000 to 200,000 per cm, and no gap is given where it ends well below the cells' lowest transitions. The index is at 633 nm, from ε∞ in a finite field, with that spectrum's dispersion.", "check_against_measurements": {"summary": "Against measurements on dense films and bulk glasses of oxides and oxynitrides, this method's mean error, and its root-mean-square error in a change, were: density 1% low and 5% (45 cases); Young's modulus 18% low and 21% (29 cases); index 1% high and 3% (34 cases); dielectric constant κ 3% low and 37% (76 cases); Tauc gap 13% low and 23% (31 cases, and 1 with no value). Over amorphous materials of all sorts, they were 1% high and 2% for 50 bond lengths, and 1% high and 13% for 53 coordination numbers. No formation energy or thermal conductivity was compared.", "properties": {"density": {"bar": "met", "least_change_taken_as_resolved": "12%"}, "Young's modulus": {"bar": "missed, with an error in a change of 21% (23% among films), against a bar of 11% and 64% for predicting no change", "least_change_taken_as_resolved": "26%"}, "refractive index": {"bar": "missed, with an error in a change of 4.1% among films, against a bar of 3.5% and 19% for predicting no change", "least_change_taken_as_resolved": "7%"}, "dielectric constant κ": {"bar": "missed, with an error in a change of 37% (45% among films), against a bar of 15% and 90% for predicting no change", "least_change_taken_as_resolved": "57%"}, "Tauc gap": {"bar": "missed, with an error in a change of 23%, against a bar of 9% and 39% for predicting no change", "least_change_taken_as_resolved": "26%"}, "mean bond length": {"bar": "missed, with an error in a change of 2.7% among films, against a bar of 2% and 22% for predicting no change", "least_change_taken_as_resolved": "4%"}, "mean coordination number": {"bar": "missed, with an error in a change of 13% (15% among films), against a bar of 10% and 69% for predicting no change", "least_change_taken_as_resolved": "17%"}}}, "atoms_in_the_cell": {"Hf": 25, "O": 66, "Ti": 8}, "density_g_per_cm3": 8.143, "youngs_modulus_gpa": 141.674, "mean_coordination": 6.303, "mean_bond_length_angstrom": 2.074, "formation_energy_ev_per_atom": -3.636, "static_dielectric_constant": 19.837, "refractive_index": 2.157, "tauc_gap_ev": 4.302, "bulk_modulus_gpa": 125.983, "shear_modulus_gpa": 53.968, "electronic_dielectric_constant": 4.486, "hse06_gap_between_levels_at_gamma_ev": 4.218, "failures": [], "structure_from_the_learned_potential": {"cubic_cell_side_angstrom": 10.665, "positions_angstrom": {"Hf": [[5.245, 4.207, 2.832], [2.925, 2.818, 0.498], [3.295, 4.068, 7.83], [6.892, 8.961, 7.969], [4.881, 6.863, 5.177], [0.833, 8.744, 9.736], [1.146, 1.419, 8.275], [5.307, 1.179, 8.363], [3.502, 9.41, 3.886], [3.871, 1.545, 5.257], [9.614, 6.221, 9.407], [0.628, 0.604, 4.754], [9.96, 5.639, 3.989], [9.833, 3.414, 6.678], [8.138, 4.008, 0.719], [7.659, 8.915, 4.462], [7.954, 6.147, 6.448], [0.028, 8.784, 2.798], [0.647, 4.995, 1.371], [0.657, 0.84, 1.287], [5.864, 6.187, 10.227], [8.804, 0.831, 9.522], [3.089, 9.605, 7.289], [10.168, 8.946, 6.858], [4.782, 0.545, 1.503]], "O": [[7.766, 5.557, 9.958], [2.659, 10.576, 5.404], [8.524, 7.614, 7.77], [0.956, 6.709, 10.619], [1.543, 8.328, 6.422], [0.454, 6.892, 2.764], [3.583, 7.408, 3.53], [6.1, 5.299, 6.183], [10.056, 4.57, 10.52], [3.381, 6.0, 6.44], [3.425, 1.084, 7.348], [1.212, 3.107, 6.877], [7.292, 0.664, 7.984], [9.269, 7.889, 10.635], [7.445, 9.706, 9.791], [0.209, 1.233, 10.071], [4.176, 6.838, 0.647], [10.167, 0.791, 2.968], [1.971, 10.246, 8.924], [9.552, 1.719, 5.418], [4.115, 8.629, 5.751], [9.072, 0.148, 0.828], [0.764, 4.345, 3.422], [4.245, 5.237, 9.278], [0.694, 9.419, 0.954], [7.877, 2.564, 2.239], [6.23, 4.662, 1.082], [8.948, 7.219, 4.985], [5.774, 1.334, 6.093], [8.816, 4.639, 5.253], [2.542, 2.75, 9.19], [1.83, 5.368, 8.467], [1.057, 2.902, 1.304], [5.711, 6.117, 3.381], [9.231, 5.051, 2.229], [5.847, 8.65, 3.691], [5.837, 3.172, 4.364], [5.224, 3.198, 7.956], [3.401, 4.631, 3.611], [4.47, 2.651, 1.79], [2.652, 0.884, 1.089], [1.62, 9.993, 3.264], [5.006, 9.813, 7.996], [2.017, 2.209, 4.398], [6.024, 7.366, 8.701], [10.006, 9.765, 8.713], [8.641, 8.842, 2.623], [3.751, 3.477, 5.918], [2.552, 4.828, 0.687], [4.441, 0.561, 3.591], [2.704, 7.854, 8.94], [4.819, 1.233, 10.249], [9.253, 5.086, 7.719], [0.563, 0.13, 6.736], [10.243, 9.421, 4.746], [7.684, 2.895, 6.647], [7.957, 2.458, 10.191], [6.617, 7.774, 5.985], [7.597, 0.322, 4.244], [9.801, 2.005, 8.077], [6.575, 7.698, 0.977], [0.823, 5.525, 5.646], [8.215, 9.791, 6.356], [6.703, 10.65, 1.663], [0.214, 7.377, 8.165], [4.154, 9.291, 1.835]], "Ti": [[2.779, 6.312, 9.989], [2.109, 4.086, 4.673], [1.672, 6.549, 6.963], [8.181, 0.868, 2.435], [7.813, 1.058, 6.004], [6.01, 3.433, 6.199], [7.971, 8.934, 0.717], [4.99, 7.623, 2.182]]}}, "structure_relaxed_by_dft": {"cubic_cell_side_angstrom": 10.637, "positions_angstrom": {"Hf": [[5.235, 4.19, 2.822], [2.95, 2.792, 0.468], [3.291, 4.082, 7.804], [6.872, 8.933, 7.933], [4.861, 6.84, 5.171], [0.82, 8.726, 9.724], [1.143, 1.421, 8.25], [5.296, 1.185, 8.348], [3.482, 9.378, 3.881], [3.863, 1.537, 5.245], [9.606, 6.194, 9.374], [0.625, 0.607, 4.744], [9.929, 5.626, 3.967], [9.806, 3.408, 6.649], [8.117, 4.0, 0.702], [7.65, 8.891, 4.448], [7.938, 6.138, 6.436], [0.024, 8.763, 2.783], [0.661, 4.957, 1.362], [0.657, 0.854, 1.295], [5.857, 6.166, 10.198], [8.791, 0.823, 9.494], [3.083, 9.58, 7.281], [10.14, 8.928, 6.831], [4.758, 0.54, 1.51]], "O": [[7.76, 5.547, 9.929], [2.65, 10.545, 5.396], [8.516, 7.596, 7.757], [0.961, 6.682, 10.597], [1.542, 8.307, 6.387], [0.451, 6.873, 2.749], [3.572, 7.376, 3.53], [6.082, 5.288, 6.168], [10.038, 4.539, 10.482], [3.368, 5.978, 6.433], [3.414, 1.079, 7.339], [1.208, 3.097, 6.813], [7.286, 0.669, 7.96], [9.27, 7.881, 10.591], [7.422, 9.681, 9.761], [0.208, 1.223, 10.046], [4.167, 6.826, 0.646], [10.124, 0.794, 2.966], [1.95, 10.217, 8.896], [9.523, 1.708, 5.407], [4.109, 8.604, 5.744], [9.052, 0.13, 0.83], [0.758, 4.321, 3.416], [4.235, 5.223, 9.256], [0.702, 9.395, 0.958], [7.832, 2.57, 2.245], [6.202, 4.646, 1.063], [8.935, 7.206, 4.978], [5.752, 1.321, 6.098], [8.783, 4.632, 5.234], [2.511, 2.759, 9.145], [1.811, 5.362, 8.449], [1.067, 2.888, 1.296], [5.707, 6.097, 3.384], [9.215, 5.017, 2.209], [5.827, 8.63, 3.68], [5.804, 3.141, 4.353], [5.214, 3.193, 7.941], [3.4, 4.611, 3.614], [4.455, 2.63, 1.814], [2.647, 0.871, 1.094], [1.607, 9.977, 3.259], [4.997, 9.793, 7.995], [2.02, 2.194, 4.369], [6.021, 7.321, 8.646], [9.971, 9.752, 8.687], [8.613, 8.809, 2.612], [3.753, 3.464, 5.911], [2.572, 4.798, 0.687], [4.429, 0.551, 3.579], [2.701, 7.841, 8.926], [4.753, 1.304, 10.23], [9.23, 5.071, 7.697], [0.561, 0.13, 6.714], [10.203, 9.402, 4.728], [7.659, 2.888, 6.62], [7.921, 2.442, 10.162], [6.607, 7.758, 5.963], [7.571, 0.323, 4.232], [9.778, 2.014, 8.057], [6.566, 7.664, 0.966], [0.805, 5.508, 5.63], [8.19, 9.755, 6.337], [6.682, 10.62, 1.645], [0.226, 7.371, 8.138], [4.13, 9.257, 1.829]], "Ti": [[2.777, 6.302, 9.98], [2.094, 4.063, 4.668], [1.651, 6.535, 6.946], [8.148, 0.871, 2.429], [7.785, 1.061, 5.995], [5.981, 3.435, 6.179], [7.955, 8.909, 0.707], [4.987, 7.605, 2.182]]}}, "run_times": ["melt and quench on the learned potential PET-MAD-S 1.6, 6 runs (99 to 102 atoms): 7,984 to 8,652 s each on 4 vCPUs (AMD EPYC).", "r²SCAN+rVV10 relaxation in VASP, 6 runs (99 to 102 atoms): 374 to 1,021 s each on 16 vCPUs (AMD EPYC, Intel Xeon).", "r²SCAN response to a field in VASP, 4 runs (99 to 102 atoms): 956 to 2,204 s each on 16 vCPUs (AMD EPYC, Intel Xeon).", "r²SCAN+rVV10 force constants in VASP, 4 runs (99 to 102 atoms): 740 to 1,747 s each on 16 vCPUs (AMD EPYC, Intel Xeon).", "r²SCAN+rVV10 elastic constants in VASP, 6 runs (99 to 102 atoms): 1,173 to 2,458 s each on 16 vCPUs (AMD EPYC, Intel Xeon).", "HSE06 levels in VASP, 4 runs (99 to 102 atoms): 217 to 333 s each on 16 vCPUs (AMD EPYC, Intel Xeon).", "r²SCAN optical spectrum in VASP, 4 runs (99 to 102 atoms): 573 to 1,189 s each on 16 vCPUs (AMD EPYC, Intel Xeon)."]}